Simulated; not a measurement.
{"formula": "LiLa2VO6", "space_group": "P-1", "property": "lattice thermal conductivity", "of": {"temperature_K": 300}, "method": {"name": "the phonons' Boltzmann equation with three-phonon, four-phonon and isotope scattering, and wave-like tunnelling between branches, on forces from r²SCAN", "program": "The DFT code, phono3py 4.13 and FourPhonon 1.3, with our own scripts for the force constants", "known_error": "In our test of r²SCAN near 300 K on 44 crystals that are bonded in three dimensions, it lay typically 13% above single crystals' measured values and 50% above polycrystals', and one in ten was off by a factor of 2."}, "notes": ["The conductivity is a mean over directions, for the perfect lattice as it is at 0 K, whether or not that survives to this temperature.", "The force constants were fitted to the forces in 142 randomly displaced supercells, with Born charges found by perturbation theory with r²SCAN.", "The strongest bonds set the cubic forces' share, which says little of a loosely held atom.", "The carriers' medians are weighted by the heat that each mode carries, and that of the free path needn't be the product of the other two. These medians follow whichever modes still carry the heat, so more scattering can raise them.", "The carriers' speed along a direction is only its part that way, and the figures that name no direction are of the mean.", "Branches are counted from the lowest at each wavevector.", "The phonons' mesh has 405 wavevectors, and a listed mode's share of the heat is that of all its equivalent wavevectors together. The modes nearest Γ also stand for the longer waves that the mesh misses, so their shares, and those of the lowest frequencies, depend on the mesh.", "Tunnelling between branches is in the conductivity, and is left out of the shares of the heat and of the medians.", "An element's sites are numbered in the order in which the structure lists them.", "Wavevectors q are in the reciprocal axes of the conventional cell.", "The remaining notes are on the crystal's structure and ground state.", "In a chromate or an alkali metal's vanadate, the gap in r²SCAN can be too wide, as four were by 15 to 23% in our tests."], "values": {"conductivity_W_per_m_K": 3.9, "conductivity_by_axis_W_per_m_K": {"a": 4.8, "b": 4.6, "c": 2.5}, "principal_conductivities_W_per_m_K": [2.3, 4.4, 5.0], "isotopically_pure_conductivity_W_per_m_K": 3.9, "conductivity_in_100_nm_grains_W_per_m_K": 3.0, "conductivity_by_axis_within_one_100_nm_grain_W_per_m_K": {"a": 3.7, "b": 3.7, "c": 1.8}, "frequency_below_which_heat_is_carried_in_100_nm_grains_cm-1": {"50%": 76, "90%": 349}, "percent_of_heat_by_the_lowest_three_branches_in_100_nm_grains": 55, "lattice_thermal_diffusivity_mm2_per_s": 1.7, "isochoric_heat_capacity_MJ_per_m3_K": 2.29, "heat_carriers": {"median_free_path_nm": 21, "median_speed_km_per_s": 2.7, "median_lifetime_ps": 6.9, "percent_of_heat_capacity_that_carries_half_the_heat": 1.1}, "heat_carriers_along_the_best_direction": {"median_speed_km_per_s": 2.0, "median_lifetime_ps": 6.0, "percent_of_heat_capacity_that_carries_half_the_heat": 1.0}, "heat_carriers_along_the_worst_direction": {"median_speed_km_per_s": 2.0, "median_lifetime_ps": 11, "percent_of_heat_capacity_that_carries_half_the_heat": 0.26}, "frequency_below_which_heat_is_carried_cm-1": {"50%": 60, "90%": 324}, "percent_of_heat_by_frequency_cm-1": {"0 to 50": 40, "50 to 100": 31, "100 to 150": 9, "150 to 200": 3, "200 to 250": 2, "250 to 300": 3, "300 to 350": 5, "350 to 400": 3, "over 400": 5}, "percent_of_heat_by_branch": {"1": 17, "2": 29, "3": 20, "4": 4, "5": 2, "6": 2, "7 to 60": 26}, "modes_that_carry_the_most_heat": [{"branch": 3, "at": "q = (0, 1/9, 0)", "equivalent_wavevectors": 2, "frequency_cm-1": 38, "speed_km_per_s": 5.7, "lifetime_ps": 29, "percent_of_heat": 3.3}, {"branch": 3, "at": "q = (1/9, 0, 0)", "equivalent_wavevectors": 2, "frequency_cm-1": 39, "speed_km_per_s": 5.7, "lifetime_ps": 25, "percent_of_heat": 2.9}, {"branch": 3, "at": "q = (0, 0, 1/5)", "equivalent_wavevectors": 2, "frequency_cm-1": 48, "speed_km_per_s": 5.8, "lifetime_ps": 17, "percent_of_heat": 2.6}, {"branch": 2, "at": "q = (1/9, 0, −1/5)", "equivalent_wavevectors": 2, "frequency_cm-1": 31, "speed_km_per_s": 3.3, "lifetime_ps": 47, "percent_of_heat": 2.1}, {"branch": 2, "at": "q = (0, 1/9, −1/5)", "equivalent_wavevectors": 2, "frequency_cm-1": 32, "speed_km_per_s": 3.2, "lifetime_ps": 46, "percent_of_heat": 1.9}, {"branch": 2, "at": "q = (1/9, 0, 0)", "equivalent_wavevectors": 2, "frequency_cm-1": 19, "speed_km_per_s": 2.9, "lifetime_ps": 59, "percent_of_heat": 1.7}, {"branch": 3, "at": "q = (1/9, −1/9, 0)", "equivalent_wavevectors": 2, "frequency_cm-1": 46, "speed_km_per_s": 4.8, "lifetime_ps": 19, "percent_of_heat": 1.4}, {"branch": 2, "at": "q = (1/9, −1/9, 0)", "equivalent_wavevectors": 2, "frequency_cm-1": 31, "speed_km_per_s": 3.4, "lifetime_ps": 32, "percent_of_heat": 1.2}], "heat_capacity_weighted_anharmonic_linewidth_percent_of_frequency": 2.1, "cubic_forces_at_classical_thermal_displacements_percent_of_harmonic": 15, "four_phonon_percent_of_heat_carrying_phonons_scattering": 5, "tunnelling_percent_of_conductivity": 12}, "structure": {"cell": {"a": 5.822, "b": 5.81, "c": 8.52, "alpha": 98.07, "beta": 100.77, "gamma": 92.75}, "sites": [["Li", "2i", 0.1648, 0.1644, 0.5003], ["La", "2i", 0.2098, 0.475, 0.8511], ["La", "2i", 0.2951, 0.0393, 0.1498], ["V", "2i", 0.2903, 0.6787, 0.4394], ["O", "2i", 0.0045, 0.7497, 0.9978], ["O", "2i", 0.0746, 0.8569, 0.3668], ["O", "2i", 0.1721, 0.4017, 0.3591], ["O", "2i", 0.3435, 0.7261, 0.6441], ["O", "2i", 0.4737, 0.2405, 0.6387], ["O", "2i", 0.4934, 0.248, 0.9929]], "relaxed_in": "r²SCAN", "starting_structure": "a measured one from the Crystallography Open Database"}, "ground_state": {"method": "r²SCAN", "program": "dft", "energy_above_hull_meV_per_atom": 0, "magnetic_order": "none"}, "notes_on_the_results": {"notes": ["The direction of the lowest principal value lies 7° from the normal to a and b.", "The conductivity would be 5% higher without four-phonon scattering, and 1% lower in the relaxation-time approximation.", "Our own correction for the longest sound waves, which phono3py's mesh samples poorly, gives 12% of the conductivity.", "The grains' walls are taken to scatter every phonon. The conductivity in grains includes 0.46 W/(m K) of tunnelling, which was calculated again with the walls' scattering added to the modes' widths. The values by axis within one grain include tunnelling.", "Tunnelling isn't calculated again for the mean values without four-phonon scattering and with one isotope of each element, but is held at 0.46 W/(m K).", "By the fitted force constants, the lowest optical mode at Γ is 68 cm⁻¹, with 38% of its kinetic energy on O (11% on O5), 31% on V and 26% on La (13% on La2 and 12% on La1); and the lowest mode of the waves that double the cell, at q = (0, 0, 1/2), is 38 cm⁻¹, with 89% of its kinetic energy on La (45% on La2 and 44% on La1) and 11% on O. Under 40 cm⁻¹ the fit can be off by tens of cm⁻¹, and can hide a weak instability. A mode can be low because its atoms are heavy, so these shares needn't show which atom is held most loosely.", "A separate calculation of its harmonic spectrum, by frozen waves, found no imaginary mode at its own wavevectors."]}, "run_times": {"this_property": ["Drawing of randomly displaced supercells: 3 s on 4 vCPUs (AMD EPYC).", "r²SCAN single point, 128 runs: from 6 s (60 atoms, 6 k-points) to 48 s (100 atoms, 6 k-points) on 16 vCPUs, summing to 33 min.", "r²SCAN single point, 18 runs (60 atoms, 4 k-points): 17 to 23 s each on 4 vCPUs (AMD EPYC), summing to 6.1 min.", "r²SCAN DFPT permittivity and Born charges with their ground state (20 atoms, 36 k-points, further k-points of its own for the field's response): 18 s on 16 vCPUs (AMD EPYC).", "phono3py and FourPhonon, phonon Boltzmann transport with three-phonon scattering and randomly sampled four-phonon processes, after a fit of force constants to given forces (20 atoms, 405 three-phonon q-points): 14 min on 16 vCPUs (AMD EPYC).", "Together these used 13 vCPU-hours."]}}